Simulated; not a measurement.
{"formula": "Na2SO4", "space_group": "Fddd", "property": "the electronic and static permittivities, Born charges and optical vibrations at Γ", "method": {"name": "the dielectric response, starting from the crystal as relaxed in PBE+D3", "program": "our DFT code", "run_in": "PBE+D3", "as_run": ["Our DFT code calculated the response to a field and the vibrations at Γ by perturbation theory in PBE+D3, for the relaxed crystal."], "by_quantity": ["birefringence: PBE+D3, of the electrons alone, at long wavelengths; in size", "refractive index: PBE+D3, of the electrons alone, at long wavelengths"], "in_general": "Perturbation theory gives the electronic permittivity and, except in most magnets, the Born charges. Where it can't take the ground state's functional, another stands in. Harmonic vibrations give the ions' part. Against measurements, r²SCAN's electronic permittivity was typically 5% off (HSE06's 2%), at worst 31% high or 66% low, and the top frequency 3%. Across 120 crystals, r²SCAN's static permittivity was typically 4% off below 20, and 21% above. Our DFT code gives the electrons' response and force constants. A repeat uses VASP. Our own scripts take slopes where runs give only forces or Berry phases, impose symmetry and sum rules, find the modes, and apply Gonze and Lee's formulas."}, "notes": ["Our DFT code calculated the response to a field and the vibrations at Γ by perturbation theory in PBE+D3, for the relaxed crystal."], "values": {"electronic_permittivity": 2.27, "static_permittivity": 5.5, "refractive_index": 1.507, "birefringence": 0.015, "lowest_optical_vibration_at_Γ_in_cm⁻¹": 85, "highest_vibration_at_Γ_without_the_longitudinal_shift_in_cm⁻¹": 1110, "highest_vibration_at_Γ_with_the_longitudinal_shift_in_cm⁻¹": 1159}, "structure": {"origin_choice": 2, "cell": {"a": 5.867, "b": 9.767, "c": 12.33}, "sites": [["Na", "16f", 0.125, 0.4407, 0.125], ["S", "8a", 0.125, 0.125, 0.125], ["O", "32h", 0.0223, 0.2845, 0.4435]], "relaxed_in": "PBE+D3", "starting_structure": "a measured one from the Crystallography Open Database"}, "notes_on_the_results": {"notes": ["Electronic permittivity ε∞, with the ions held: 2.25 along a, 2.30 along b and 2.27 along c, with a mean of 2.27. Well below the gap and above the vibrations, the mean gives a refractive index of 1.507, and the birefringence is 0.015.", "Born charges in e, as means over directions: Na +1.12, S +3.13, O −1.34 (principal values −2.09, −1.01 and −0.92).", "Static permittivity, with the ions free and the cell held: 5.54 along a, 6.72 along b and 4.20 along c, with a mean of 5.49. Of the 3.21 that the ions add to the mean, 0.90 comes from the vibration at 184 cm⁻¹ (kinetic energy 65% Na and 27% O), 0.75 from that at 144 cm⁻¹ (63% O and 34% Na) and 0.56 from that at 188 cm⁻¹ (62% O and 34% Na). The polar vibrations' mean frequency, weighted by what each adds and taken over inverse squares, is 190 cm⁻¹.", "Optical vibrations at Γ, without the longitudinal shift, run from 85 to 1110 cm⁻¹, and number 39. The lowest one's kinetic energy is 45% Na, 42% O and 12% S, and the highest one's 55% O and 45% S. With the field that a long polar wave brings, the highest frequency in any direction is 1159 cm⁻¹."]}, "run_times": {"this_calculation": ["Our DFT code, PBE+D3 DFPT Γ-point phonons, permittivity and Born charges with their ground state (14 atoms, 63 k-points): 58 s on 16 vCPUs (Intel Xeon)."]}}